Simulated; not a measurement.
{"formula": "Na8SnP4", "space_group": "Fd-3m", "property": "lattice thermal conductivity", "of": {"temperature_K": 300}, "method": {"name": "the phonons' Boltzmann equation with three-phonon, four-phonon and isotope scattering, and wave-like tunnelling between branches, on forces from r²SCAN", "program": "The DFT code, phono3py 4.13 and FourPhonon 1.3, with our own scripts for the force constants", "known_error": "In our test of r²SCAN near 300 K on 7 crystals with such strongly damped phonons, it was typically a factor of 1.4 from the measured value, and mostly too low."}, "notes": ["The crystal is taken as perfectly ordered, and any mixing of its elements on one kind of site, as in a solid solution, would usually lower the conductivity, and greatly if their masses differ widely.", "The conductivity is a mean over directions, for the perfect lattice as it is at 0 K, whether or not that survives to this temperature.", "The force constants were fitted to the forces in 30 randomly displaced supercells, with Born charges found by perturbation theory with r²SCAN.", "The strongest bonds set the cubic forces' share, which says little of a loosely held atom.", "The carriers' medians are weighted by the heat that each mode carries, and that of the free path needn't be the product of the other two. These medians follow whichever modes still carry the heat, so more scattering can raise them.", "Branches are counted from the lowest at each wavevector.", "The phonons' mesh has 343 wavevectors, and a listed mode's share of the heat is that of all its equivalent wavevectors together. The modes nearest Γ also stand for the longer waves that the mesh misses, so their shares, and those of the lowest frequencies, depend on the mesh.", "Tunnelling between branches is in the conductivity, and is left out of the shares of the heat and of the medians.", "An element's sites are numbered in the order in which the structure lists them.", "Wavevectors q are in the reciprocal axes of the conventional cell.", "The values leave out spin–orbit coupling."], "caution": "Some of these results are doubtful; see the notes after them.", "structure": {"origin_choice": 2, "cell": {"a": 13.6}, "sites": [["Na", "16c", 0, 0, 0], ["Na", "48f", 0.4005, 0.125, 0.125], ["Sn", "8a", 0.125, 0.125, 0.125], ["P", "32e", 0.2334, 0.2334, 0.2334]], "relaxed_in": "r²SCAN", "starting_structure": "a guess, made by putting other elements into another crystal's structure, and relaxing or resizing it with learned potentials"}, "values": {"conductivity_W_per_m_K": 1.3, "isotopically_pure_conductivity_W_per_m_K": 1.3, "conductivity_in_100_nm_grains_W_per_m_K": 1.0, "frequency_below_which_heat_is_carried_in_100_nm_grains_cm-1": {"50%": 40, "90%": 143}, "percent_of_heat_by_the_lowest_three_branches_in_100_nm_grains": 77, "lattice_thermal_diffusivity_mm2_per_s": 0.79, "isochoric_heat_capacity_MJ_per_m3_K": 1.61, "heat_carriers": {"median_free_path_nm": 26, "median_speed_km_per_s": 2.3, "median_lifetime_ps": 10.0, "percent_of_heat_capacity_that_carries_half_the_heat": 0.47}, "frequency_below_which_heat_is_carried_cm-1": {"50%": 30, "90%": 124}, "percent_of_heat_by_frequency_cm-1": {"0 to 20": 16, "20 to 40": 43, "40 to 60": 22, "60 to 80": 5, "80 to 100": 2, "100 to 120": 3, "120 to 140": 3, "140 to 160": 2, "160 to 180": 1, "over 180": 4}, "percent_of_heat_by_branch": {"1": 25, "2": 26, "3": 31, "4": 1, "5": 0, "6": 0, "7 to 78": 16}, "modes_that_carry_the_most_heat": [{"branch": 3, "at": "q = (1/7, 1/7, 1/7)", "equivalent_wavevectors": 8, "frequency_cm-1": 29, "speed_km_per_s": 4.6, "lifetime_ps": 16, "percent_of_heat": 10.2}, {"branch": 3, "at": "q = (2/7, 0, 0)", "equivalent_wavevectors": 6, "frequency_cm-1": 30, "speed_km_per_s": 4.1, "lifetime_ps": 23, "percent_of_heat": 8.1}, {"branch": 1, "at": "q = (1/7, 1/7, 1/7)", "equivalent_wavevectors": 8, "frequency_cm-1": 14, "speed_km_per_s": 2.3, "lifetime_ps": 34, "percent_of_heat": 5.4}, {"branch": 2, "at": "q = (1/7, 1/7, 1/7)", "equivalent_wavevectors": 8, "frequency_cm-1": 14, "speed_km_per_s": 2.3, "lifetime_ps": 34, "percent_of_heat": 5.4}, {"branch": 1, "at": "q = (3/7, 1/7, 1/7)", "equivalent_wavevectors": 24, "frequency_cm-1": 29, "speed_km_per_s": 2.6, "lifetime_ps": 12, "percent_of_heat": 5.0}, {"branch": 3, "at": "q = (3/7, 1/7, 1/7)", "equivalent_wavevectors": 24, "frequency_cm-1": 50, "speed_km_per_s": 3.7, "lifetime_ps": 5.5, "percent_of_heat": 4.7}, {"branch": 3, "at": "q = (2/7, 2/7, 0)", "equivalent_wavevectors": 12, "frequency_cm-1": 44, "speed_km_per_s": 3.8, "lifetime_ps": 7.3, "percent_of_heat": 3.6}, {"branch": 2, "at": "q = (3/7, 1/7, 1/7)", "equivalent_wavevectors": 24, "frequency_cm-1": 30, "speed_km_per_s": 2.3, "lifetime_ps": 11, "percent_of_heat": 3.6}], "heat_capacity_weighted_anharmonic_linewidth_percent_of_frequency": 4.5, "cubic_forces_at_classical_thermal_displacements_percent_of_harmonic": 24, "four_phonon_percent_of_heat_carrying_phonons_scattering": 10, "tunnelling_percent_of_conductivity": 26}, "ground_state": {"method": "r²SCAN", "program": "dft", "energy_above_hull_meV_per_atom": 0, "magnetic_order": "none"}, "notes_on_the_results": {"notes": ["The conductivity would be 9% higher without four-phonon scattering, and unchanged in the relaxation-time approximation.", "Our own correction for the longest sound waves, which phono3py's mesh samples poorly, gives 13% of the conductivity.", "The grains' walls are taken to scatter every phonon. The conductivity in grains includes 0.34 W/(m K) of tunnelling, which was calculated again with the walls' scattering added to the modes' widths.", "Tunnelling isn't calculated again for the mean values without four-phonon scattering and with one isotope of each element, but is held at 0.34 W/(m K).", "By the fitted force constants, the lowest optical mode at Γ is 70 cm⁻¹, with 69% of its kinetic energy on Na (42% on Na1 and 27% on Na2) and 27% on Sn; and the lowest mode of the waves that double the cell, at L, is 39 cm⁻¹, moving the atoms mostly across the wavevector, with 39% of its kinetic energy on Sn, 33% on Na (21% on Na2 and 12% on Na1) and 28% on P. Under 40 cm⁻¹ the fit can be off by tens of cm⁻¹, and can hide a weak instability. A mode can be low because its atoms are heavy, so these shares needn't show which atom is held most loosely.", "At 300 K its phonons are strongly damped. Heat then also shifts their frequencies, which is left out, and can change the value by a third or more.", "A separate calculation of its harmonic spectrum, by frozen waves, found no imaginary mode at its own wavevectors.", "The remaining notes are on the crystal's structure and ground state.", "At its size, the gap in r²SCAN is typically 20 to 40% too narrow, by our tests, and can be under half the real one."]}, "run_times": {"this_property": ["Drawing of randomly displaced supercells: 1 s on 4 vCPUs (Intel Xeon).", "r²SCAN single point, 34 runs: from 11 s (78 atoms, 4 k-points) to 65 s (130 atoms, 2×2×2 k-mesh) on 16 vCPUs, summing to 11 min.", "r²SCAN DFPT permittivity and Born charges with their ground state (26 atoms, 4×4×4 k-mesh, further k-points of its own for the field's response): 45 s on 16 vCPUs (AMD EPYC).", "phono3py and FourPhonon, phonon Boltzmann transport with three-phonon scattering and randomly sampled four-phonon processes, after a fit of force constants to given forces (26 atoms, 343 three-phonon q-points): 2.4 min on 16 vCPUs (AMD EPYC).", "Together these used 3.9 vCPU-hours."]}}